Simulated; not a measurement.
{"formula": "HgIn2Te4", "space_group": "I-42m", "property": "relaxed structure and ground state", "method": {"name": "r²SCANh", "program": "dft", "in_general": "The crystal is relaxed with density functional theory in a plane-wave PAW code, using r²SCANh, a hybrid of r²SCAN with a tenth of exact exchange, with spin. DFT starts from a learned potential's guess (PET-MAD or PET-OMat) where that lies near the starting structure, and from the starting structure too where the guess goes far. A few collinear magnetic orders are tried wherever a moment survives, and the relaxation keeps the starting symmetry unless such an order lowers it. All this is at 0 K, for perfectly ordered crystals, without zero-point energy, spin–orbit coupling, a Hubbard U or long-range dispersion forces. Here r²SCAN relaxes each crystal first and searches its magnetic orders. r²SCANh then relaxes it again on a coarser k-mesh, and its energy is corrected to the usual mesh by the change that r²SCAN shows between the two. That leaves an error of about 2 meV per atom in an insulator, and up to 20 in a metal. Where both functionals give a crystal no moments and a gap of over 0.15 eV, and r²SCAN shows that the coarser mesh displaces its structure, that is corrected in the same way.", "caveats": ["Spin–orbit coupling, which is left out, may narrow this gap. In our tests on 257 tellurides, pooled over methods from PBE and r²SCAN to hybrids and G₀W₀, it took 0.2 eV off the gap in the median, and up to 0.6.", "Two orderings of Hg and In have been reported. This is the one in I-42m, and the one in I-4 is calculated apart."]}, "values": {"volume_Å3_per_atom": 35.76, "density_g_per_cm3": 6.24, "formation_energy_eV_per_atom": -0.448, "band_gap_eV": 1.34, "least_direct_gap_eV": 1.34, "magnetic_order": "none"}, "structure": {"cell": {"a": 6.252, "c": 12.809}, "sites": [["Hg", "2a", 0, 0, 0], ["In", "4d", 0, 0.5, 0.25], ["Te", "8i", 0.2752, 0.2752, 0.1153]], "relaxed_in": "r²SCANh", "starting_structure": "a guess, made by ordering Hg and In as in a defect stannite, in the cell of an entry of the Crystallography Open Database", "before_relaxation": {"space_group": "I-42m", "cell": {"a": 6.186, "c": 12.37}, "sites": [["Hg", "2a", 0, 0, 0], ["In", "4d", 0, 0.5, 0.25], ["Te", "8i", 0.273, 0.273, 0.113]]}}, "notes_on_the_results": {"notes": ["Relaxed HgIn₂Te₄: space group I-42m, 7 atoms in the primitive cell, 35.76 Å³ per atom, 6.24 g/cm³", "Neighbours: Hg has 4 Te at 2.85 Å [HgTe₄ tetrahedron, angles 106 to 117°]. In has 4 Te at 2.81 Å [InTe₄ tetrahedron, angles 104 to 112°]. Te has 2 In at 2.81 Å and 1 Hg at 2.85 Å.", "Formation energy: −0.448 eV per atom, from bcc Hg (space group Im-3m; r²SCANh puts this form 12 meV per atom lower than α-Hg), tetragonal In (space group I4/mmm) and trigonal Te (space group P3_121).", "Magnetism: no moments.", "r²SCAN had relaxed the crystal to 36.03 Å³ per atom.", "Band gap (r²SCANh): 1.34 eV, direct, at Γ. Spin–orbit coupling, which is left out, may narrow this gap. In our tests on 257 tellurides, pooled over methods from PBE and r²SCAN to hybrids and G₀W₀, it took 0.2 eV off the gap in the median, and up to 0.6. On this structure r²SCAN's gap is 0.90 eV, and direct."]}, "run_times": {"this_calculation": ["The learned potential PET-MAD, first guess at the structure, which DFT may not use (7 atoms): 16 s on 4 vCPUs (AMD EPYC).", "r²SCAN single point, 4 runs (7 atoms): from 5 s (32 k-points) to 27 s (36 k-points, spin-polarised) on 4 vCPUs (AMD EPYC), summing to 53 s.", "r²SCAN relaxation, 2 runs (7 atoms): 17 s (147 k-points, 2 steps) and 83 s (75 k-points, 4 steps) on 4 vCPUs.", "r²SCANh relaxation (7 atoms, 32 k-points, 4 steps): 89 s on 16 vCPUs (AMD EPYC).", "r²SCAN single point with band energies, 4 runs (7 atoms, 5×5×5 k-mesh): from 10 s (bands at 10 k-points) to 41 s (bands at 61 k-points) on 4 vCPUs, summing to 79 s.", "r²SCANh single point (7 atoms, 75 k-points): 25 s on 16 vCPUs (AMD EPYC).", "r²SCANh single point with band energies (7 atoms, 75 k-points, bands at 2 k-points): 39 s on 16 vCPUs (AMD EPYC).", "Together these used 57 vCPU-minutes."]}}